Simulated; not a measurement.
{"step": "CH3C(CH)CH2* → CH2C(CH)CH2* + H*", "face": "IrAl(110)", "about": "Part of a network of reactions for the thermal atomic layer deposition of IrAl on itself. The slab was cut from the crystal at rev-vdW-DF2's lattice (a = 3.006 Å), and is 6.5 Å thick, with its lowest 50% of atoms held and Al and Ir outermost. In rev-vdW-DF2 it had the lowest surface energy, by only 1 to 3%, of 8 endings of 5 low-index faces that aren't polar, each in its smallest cell, at chemical potentials midway between those of the film's equilibria with its two neighbouring solids. In rev-vdW-DF2's tests of this slab with Cl, CO and an adatom, a finer k-mesh than the energies' moved an energy of adsorption by up to 0.04 eV (2.2%), a wider cell (where the site was the same) by 0.02 eV (1.0%), and more held layers by 0.08 eV (4.1%), where the percentages are of those energies' mean size.", "method": "Plane-wave PAW DFT in our DFT code. rev-vdW-DF2 made the structures and vibrations, from starts that learned potentials proposed, and r²SCAN+rVV10, optB88-vdW and RPBE are single points on those structures. optB88-vdW is close kin to rev-vdW-DF2, so their agreement shows little, and RPBE has no dispersion, so it binds large fragments too weakly. A star marks what is adsorbed. Each fragment is alone in its cell on a clean face, where a film that grows is crowded and rough. Energies are electronic, with no zero-point energy unless they say so. The slab is Al32Ir32, with its lowest 32 atoms held, in a cell of 1.02 nm² by 25 Å, with a dipole correction. Its k-mesh is 2×2 shifted for structures and 3×3 for energies, which are extrapolated from a Gaussian smearing of 0.2 eV. Each energy had a search for lower electronic states. rev-vdW-DF2's also tested for a magnet, and the other methods have spin only where it found one. Wavenumbers are with the slab held still, so by the reduced mass the stretch of a bond to one of its atoms is too low, by up to about half where that atom is much the lighter. Reactants and products are each at their lowest found, and apart, from runs that aren't among those timed here. Atoms count as bonded within 1.22 times the sum of their covalent radii plus 0.1 Å, and hollows of different stacking aren't told apart.", "search": "The learned potential PET-MAD began 18 scans and 40 guesses with the bonds half made, and refined the lowest, which it also tried at 24 other places. Another learned potential climbed from 32 copies of the lowest tops. DFT tried 3 of the lowest paths, and a lower one may exist. Moves between sites and conformers are taken to be faster than the step. One calculator jumped between all these structures, which is the likely cause of any warning on its trajectory's energy.", "known_errors": ["Against 15 barriers of small molecules on Ru, Rh, Ir and NiAl, derived from measurements (three are those of functionals that match molecular beams, one of them RPBE), the mean absolute error was 0.41 eV (46% of the mean size) in rev-vdW-DF2, 0.50 (55%) in r²SCAN+rVV10, 0.35 (39%) in optB88-vdW and 0.16 (18%) in RPBE. On average rev-vdW-DF2 put the 7 from the gas 0.56 eV (77%) too low, the 5 splittings on the surface 0.29 eV (31%) too low and the 3 recombinations 0.28 eV (22%) too high. In rev-vdW-DF2, 29 differences between them of over 0.2 eV (0.87 on average) were 58% off, and 86% had the right sign. So rev-vdW-DF2 missed our pass mark (0.2 eV and 25%, with differences under 50% off and 85% right in sign). RPBE met it. Trends between faces are barely tested. No measured case had a halogen, a precursor or a large ligand, or was on Mo or a silicide.", "A random 162 steps were searched again on PET-MAD alone, about three times as hard and from another seed. In rev-vdW-DF2 its top was over 0.1 eV lower (about 14% of a typical barrier) in 24, and that much higher in 11. Only 10 of the lower ones were converged saddles that lead to the products, and those were at most 0.5 eV lower.", "As a test of the program alone, VASP made r²SCAN+rVV10 single points on the same structures for 1099 steps of smaller fragments without spin. Its barriers differed from our DFT code's by a mean 0.004 eV (0.6% of their mean size), and by at most 0.03."], "outcome": "The top is a saddle that was converged on DFT's forces, with a negative curvature along its mode. DFT relaxations from its two sides gave the structures before and after it. Those could stop at 0.05 eV/Å, so either may be a shelf and no true minimum.", "top_above_the_reactants_eV": {"rev-vdW-DF2": 0.86, "r²SCAN+rVV10": 0.88, "optB88-vdW": 0.93, "RPBE": 1.07, "range": "0.21 eV, 22% of their mean size (0.07 eV without RPBE)"}, "reaction_energy_eV": {"rev-vdW-DF2": 0.3, "r²SCAN+rVV10": 0.2, "optB88-vdW": 0.39, "RPBE": 0.59, "range": "0.39 eV, 105% of their mean size (0.19 eV without RPBE)", "signs": "agree"}, "rates": {"about": "By transition-state theory, at kT/h over the highest in free energy of the top and the two sides, with no tunnelling, diffusion or count of equivalent paths. Where two fragments meet, a constant is per site, and is to be multiplied by both coverages. The adsorbate's atoms vibrate harmonically on a rigid slab, with imaginary modes and those under 50 cm⁻¹ raised to that, which understates the entropy of what is loosely bound.", "°C": [200, 300, 400], "forward": {"rev-vdW-DF2_zero_point_change_to_the_top_eV": -0.18, "rev-vdW-DF2_prefactor_over_the_top_at_300_°C_per_s": "1.5e+12", "log10_rate_constant_per_s": {"rev-vdW-DF2": [4.8, 6.1, 7.1], "r²SCAN+rVV10": [4.7, 6.0, 7.0], "optB88-vdW": [4.1, 5.5, 6.6], "RPBE": [2.6, 4.3, 5.5], "range": [2.2, 1.8, 1.6], "range_without_RPBE": [0.7, 0.6, 0.5]}}, "backward": {"rev-vdW-DF2_zero_point_change_to_the_top_eV": -0.06, "rev-vdW-DF2_prefactor_over_the_top_at_300_°C_per_s": "4.8e+12", "log10_rate_constant_per_s": {"rev-vdW-DF2": [7.3, 8.3, 8.9], "r²SCAN+rVV10": [6.1, 7.3, 8.1], "optB88-vdW": [7.5, 8.4, 9.1], "RPBE": [8.2, 9.0, 9.6], "range": [2.1, 1.7, 1.5], "range_without_RPBE": [1.4, 1.1, 1.0]}}}, "in_rev-vdW-DF2": {"apart": {"CH3C(CH)CH2*": "C to 1 Al and 1 Ir; C to 1 Al; C to 1 Ir", "CH2C(CH)CH2*": "C to 1 Al and 1 Ir; C to 1 Ir (×3)", "H*": "H to 1 Ir"}, "along_the_path": {"before": {"eV_against_the_top_on_the_structures_mesh": -0.92, "parting_C7–H10_Å": 1.1, "bonded": "C to 1 Al and 1 Ir; C to 1 Al; C to 1 Ir"}, "top": {"eV_against_the_top_on_the_structures_mesh": 0.0, "parting_C7–H10_Å": 1.6, "bonded": "C to 1 Al and 1 Ir; C to 1 Al; C to 1 Ir; H to 1 Ir"}, "after": {"eV_against_the_top_on_the_structures_mesh": -0.45, "parting_C7–H10_Å": 3.93, "bonded": "C to 1 Ir (×2); H to 1 Ir"}}, "at_the_top": {"bonds_to_the_slab_Å": {"C1–Ir(s)": [2.06], "C1–Al(s)": [2.25], "C3–Al(s)": [2.44], "C4–Ir(s)": [2.17], "H10–Ir(s)": [1.8]}, "own_bonds_Å": {"C1–C3": 1.45, "C3–C4": 1.48, "C3–C7": 1.42}, "bader_charge_e": -0.7, "bader_charges_e": {"C1": -0.48, "C3": -0.09, "C4": -0.12, "C7": -0.08}, "work_function_eV": {"clean": 5.22, "with_it": 4.65}, "d_band_centre_of_the_bonded_atoms_when_clean_eV": -1.69, "largest_move_of_a_slab_atom_Å": 0.16, "wavenumbers_cm-1": "841i 105 170 210 293 364 379 475 554 564 640 721 729 799 874 918 981 1031 1050 1109 1203 1292 1334 1427 1437 2926 2961 3015 3024 3118", "structure_Å": "C1 0.00 0.00 1.56; H2 0.95 0.28 2.05; C3 -0.57 -1.19 2.14; C4 -2.00 -1.49 1.96; H5 -2.63 -0.67 2.35; H6 -2.30 -2.42 2.44; C7 0.27 -2.20 2.68; H8 1.33 -1.98 2.85; H9 -0.16 -2.99 3.29; H10 0.57 -3.14 1.42; Al(s) 0.23 -1.45 -0.15; Ir(s) -0.73 1.00 -0.09; Ir(s) -2.46 -1.44 -0.17; Ir(s) 1.04 -3.86 -0.16"}}, "run_times": ["a search for a fragment's poses with the learned potential PET-MAD (74 atoms): 347 s on 16 vCPUs (Intel Xeon).", "a search for a step's saddles with the learned potential PET-MAD (74 atoms): 858 s on 16 vCPUs (Intel Xeon).", "rev-vdW-DF2 search for a saddle and its ends in our DFT code, with the learned potential PET-MAD choosing the steps, 2 runs (74 atoms): 411 to 611 s each on 16 vCPUs (AMD EPYC, Intel Xeon).", "rev-vdW-DF2 relaxation of a slab in our DFT code (64 atoms): 18 s on 16 vCPUs (AMD EPYC).", "rev-vdW-DF2 single point on a slab in our DFT code, with a search for lower electronic states, 3 runs (64 to 74 atoms): 13 to 550 s each on 16 vCPUs (AMD EPYC, Intel Xeon).", "r²SCAN+rVV10 single point on a slab in our DFT code, with a search for lower electronic states, 2 runs (64 to 74 atoms): 79 to 102 s each on 16 vCPUs (AMD EPYC).", "optB88-vdW single point on a slab in our DFT code, with a search for lower electronic states, 2 runs (64 to 74 atoms): 30 to 37 s each on 16 vCPUs (AMD EPYC).", "RPBE single point on a slab in our DFT code, with a search for lower electronic states, 2 runs (64 to 74 atoms): 19 to 29 s each on 16 vCPUs (AMD EPYC).", "searches for saddles and their ends with a learned potential, and not DFT (74 atoms): 5 s on one shared H100.", "rev-vdW-DF2 force constants of an adsorbate by finite differences in our DFT code, 2 runs (74 atoms): 298 to 865 s each on 16 vCPUs (AMD EPYC, Intel Xeon)."]}